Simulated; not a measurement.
{"formula": "CaMg2Zn", "space_group": "P4/nmm", "property": "optical response and colour of a metal", "method": {"name": "r²SCAN", "program": "dft", "known_error": "In our tests on 21 metals, its reflectance near 633 nm missed the measured one by 4 percentage points in the median, but by 19 to 28 in copper, TiN and AuAl₂, and in an earlier test by 38 in VN."}, "notes": ["The spectrum is that of independent particles, without local fields or spin–orbit coupling. The free electrons' damping isn't calculated, but taken as 0.1 eV. The transitions between bands are smeared by 0.1 eV, and their lifetimes, which would smooth peaks and dips, are left out.", "A reflectance is a flat surface's at normal incidence, and the colour is that of its mirror reflection in daylight. They and ε are means over polarisations. The film is free-standing and has that mean ε, and the sunlight is AM1.5G. The sphere is far smaller than the wavelength, and a value for a range is a mean over photon energy.", "The lowest plasmon is taken as the first energy at which ε₁ rises through zero with an ε₂ under 2, or under 5 if that zero is sharp. The strongest peak of energy loss can lie far higher. Over 8 eV ε₁ often grazes zero, so the plasmon can be many eV wide, and another zero could have counted. Its energy hasn't been tested against measurement."], "caution": "The crystal's structure or ground state is in some doubt; see the notes after the results.", "values": {"unscreened_plasma_energy_of_free_electrons_eV": 5.31, "least_unscreened_plasma_energy_over_polarisations_eV": 4.08, "polarisation_of_plasmon_and_onset": "across c", "lowest_plasmon_eV": 10.65, "interband_onset_eV": null, "reflectance_percent": {"450 nm": 77, "550 nm": 83, "633 nm": 81, "650 nm": 81}, "permittivity_at_633_nm": {"ε1": -21, "ε2": 13}, "interband_ε2": {"0.5 eV": 38, "0.75 eV": 57, "1 eV": 52, "1.25 eV": 40, "1.5 eV": 25, "2 eV": 12, "3 eV": 4.0, "5 eV": 2.2}, "plasmonic_quality_−ε1/ε2_at_633_nm": 1.6, "colour_CIELAB": {"L*": 93, "a*": -2, "b*": 4, "C*": 5}, "sunlight_absorbed_by_an_opaque_piece_percent": 21, "daylight_through_a_10_nm_film_percent": 33, "width_of_hyperbolic_range_eV": 0.0, "absorption_of_a_small_sphere_in_water_um2_per_um3": {"400 to 700 nm": 19, "700 to 1350 nm": 2.8}, "mean_interband_ε2_from_800_to_2500_nm": 44}, "structure": {"origin_choice": 2, "cell": {"a": 4.163, "c": 11.279}, "sites": [["Ca", "2c", 0.25, 0.25, 0.2572], ["Mg", "2a", 0.75, 0.25, 0], ["Mg", "2c", 0.25, 0.25, 0.5713], ["Zn", "2c", 0.25, 0.25, 0.8273]], "relaxed_in": "r²SCAN", "starting_structure": "a calculated one from the Alexandria database"}, "ground_state": {"method": "r²SCAN", "program": "dft", "energy_above_hull_meV_per_atom": 39, "magnetic_order": "none"}, "notes_on_the_results": {"notes": ["The free electrons' plasma energy is 5.31 eV (5.8 across c and 4.1 along c). The plasmon is given for light polarised across c, where the crystal conducts best. With the transitions between bands, the lowest plasmon lies at 10.65 eV, where that polarisation's ε₁ rises through zero and ε₂, with the free electrons' part, is 0.27.", "Up to 8 eV, the mean ε₂ of the transitions between bands has a local peak of 64 at 0.8 eV. For light polarised across c, the ε₂ of the transitions between bands is already over 1 at 0.3 eV, the lowest energy that is looked at, so no onset is given. A clear window, in which it stays under 1 just above the plasmon, is looked for only where the plasmon lies under 5 eV.", "At 633 nm, depending on the polarisation, it reflects 80% across c and 84% along c, a contrast of 4 points.", "The absorption of a small sphere of it in water has no strong, clear peak between 0.5 and 5 eV, but rises to 189 μm² per μm³ by 5 eV. The sphere's plasmon needs ε₁ near −3.5 and a small ε₂.", "From 0.58 eV to 0.87 eV, ε₁ is negative for one polarisation and positive for another. But to count as hyperbolic it has to be larger in size than ε₂ in both, and no such range is 0.05 eV wide. Within that stretch it comes nearest at 0.68 eV, where ε is −52 + 54i across c and 35 + 52i along c.", "The remaining notes are on the crystal's structure and ground state.", "The crystal lies 39 meV per atom above another structure of this formula, one from OQMD in space group Cmcm."]}, "run_times": {"this_property": ["r²SCAN single point with independent-particle optics (8 atoms, 324 k-points, 162-point k-mesh for the optics, 111 bands, k·p interpolation between the k-points): 88 s on 4 vCPUs (Intel Xeon)."]}}